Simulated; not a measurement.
{"formula": "PdSnTe3", "space_group": "P2_1/m", "property": "Bader charges", "method": {"name": "r²SCAN+rVV10, with Bader's analysis of the density", "program": "our DFT code", "known_error": "In our tests on over 100 crystals, our DFT code's and VASP's mean charges of an element differed by 0.01 e in the median, and by about 0.3 e at most, in perchlorates, where our DFT code's match a calculation with all the electrons."}, "notes": ["Sites are numbered by element in the order of the structure's list, and are given only where an element's atoms differ by 0.05 e or more.", "A Bader charge is not an oxidation state: in a salt it's usually smaller, and in an alloy it also counts how the atoms share the space.", "Our own script averages the atoms' charges, and gives any maximum of the density on a bond between two like atoms of a non-metal or metalloid to those atoms.", "Electrons between the atoms, as in an electride, count as an atom's unless the density has a maximum there.", "The values leave out spin–orbit coupling."], "structure": {"cell": {"a": 6.916, "b": 4.072, "c": 10.466, "beta": 99.26}, "sites": [["Pd", "2e", 0.2475, 0.25, 0.496], ["Sn", "2e", 0.3133, 0.25, 0.8708], ["Te", "2e", 0.5589, 0.25, 0.3657], ["Te", "2e", 0.7506, 0.25, 0.939], ["Te", "2e", 0.95, 0.25, 0.6347]], "relaxed_in": "r²SCAN+rVV10", "starting_structure": "a calculated one from the Alexandria database"}, "values": {"mean_charges_e": {"Pd": -0.13, "Sn": 0.66, "Te": -0.18}, "charges_of_unlike_sites_e": {"Te1": -0.07, "Te2": -0.52, "Te3": 0.06}, "mean_basin_volumes_Å3": {"Pd": 18.1, "Sn": 25.5, "Te": 34.0}}, "ground_state": {"method": "r²SCAN+rVV10", "program": "our DFT code", "energy_above_hull_meV_per_atom": 71, "magnetic_order": "none"}, "run_times": {"this_property": ["Our DFT code, r²SCAN+rVV10 single point with Bader charges (10 atoms, 288 k-points): 23 s on 16 vCPUs (Intel Xeon)."]}}